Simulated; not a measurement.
{"formula": "K2HfI2Br4", "space_group": "I4/mmm", "property": "relaxed structure and formation energy", "method": {"name": "r²SCAN+rVV10", "program": "dft"}, "notes": ["A learned potential took the relaxation's first steps, and DFT finished it. No distortion of lower symmetry was looked for, except any that an order of spins or orbitals brings, so the crystal may be unstable against one.", "The values with spin–orbit coupling rest on a further run, with no atom moved. All the others leave it out.", "The hull is built from a list of measured and predicted phases of these elements, in the same method. Most of those were relaxed by a learned potential and then loosely by DFT, which in a few left the potential's cell as it was.", "In our tests the cohesive energies of 22 transition metals missed by 0.4 eV per atom on average, and a compound carries its elements' errors in proportion.", "The formation energy is relative to bcc K, hcp Hf, solid I₂ and solid Br₂.", "Our list of phases has no other structure of this formula, so none was compared.", "The gap of a halide in r²SCAN+rVV10 is typically 25 to 35% too narrow, by our tests.", "With spin–orbit coupling a gap in r²SCAN+rVV10 is usually too narrow, so it needn't be nearer the real one than the gap without."], "structure": {"cell": {"a": 7.452, "c": 11.371}, "sites": [["K", "4d", 0, 0.5, 0.25], ["Hf", "2a", 0, 0, 0], ["I", "4e", 0, 0, 0.252], ["Br", "8h", 0.2456, 0.2456, 0]], "relaxed_in": "r²SCAN+rVV10", "before_relaxation": {"source": "a calculated one from the Alexandria database", "space_group": "I4/mmm", "cell": {"a": 7.702, "c": 11.591}, "sites": [["K", "4d", 0, 0.5, 0.25], ["Hf", "2a", 0, 0, 0], ["I", "4e", 0, 0, 0.2492], ["Br", "8h", 0.2393, 0.2393, 0]]}}, "values": {"formation_energy_eV_per_atom": -1.644, "energy_above_hull_meV_per_atom": 26, "cohesive_energy_eV_per_atom": 3.57, "band_gap_eV": 2.99, "gap_is_direct": true, "least_direct_gap_eV": 2.99, "density_g_per_cm3": 4.37, "volume_Å3_per_atom": 35.08, "magnetic_order": "none", "formation_energy_with_spin_orbit_eV_per_atom": -1.637, "band_gap_with_spin_orbit_eV": 2.71, "least_direct_gap_with_spin_orbit_eV": 2.71, "dimensions_of_bonding": 3, "is_polar": false, "nearest_neighbours_Å": {"Hf–Br": 2.59, "Hf–I": 2.87, "K–I": 3.73}, "neighbours": {"K": "4 I at 3.73 Å and 8 Br at 3.88 Å [KI₄Br₈ cuboctahedron]", "Hf": "4 Br at 2.59 Å and 2 I at 2.87 Å [HfBr₄I₂ octahedron]", "I": "1 Hf at 2.87 Å and 4 K at 3.73 Å", "Br": "1 Hf at 2.59 Å and 4 K at 3.88 Å"}, "lowest_mixture_of_other_formulas": [{"formula": "K2HfBr6", "space_group": "P2_1/c", "share_of_atoms": 0.667, "formation_energy_eV_per_atom": -1.826, "structure_is_from": "Alexandria"}, {"formula": "K2HfI6", "space_group": "P2_1/c", "share_of_atoms": 0.333, "formation_energy_eV_per_atom": -1.36, "structure_is_from": "Alexandria"}], "energy_above_that_mixture_meV_per_atom": 26}, "notes_on_the_results": {"notes": ["No moments survive from a start with parallel spins.", "The band gap is direct, at Γ."], "on_the_method": {"known_error": "On compounds with a large volume per atom in our tests, it missed measured formation enthalpies by 0.06 eV per atom and volumes by 1.7% on average. Its competing phases and elements may have used any of our builds. Put on one zero, their energies agreed within 0.13 meV per atom in nine of ten, but about one magnetic run in fifty ended in another state."}}, "run_times": {"relaxation_and_ground_state": ["The learned potential PET-MAD, first guess at the structure, which DFT may not use (9 atoms): 15 s on 4 vCPUs (Intel Xeon).", "r²SCAN+rVV10 single point, 2 runs (9 atoms, 3×3×3 k-mesh): 5 s and 12 s (spin-polarised) on 4 vCPUs (Intel Xeon).", "r²SCAN+rVV10 relaxation (9 atoms, 3×3×3 k-mesh, 7 steps): 12 s on 4 vCPUs (AMD EPYC).", "r²SCAN+rVV10 relaxation (9 atoms, 5×5×5 k-mesh, 2 steps): 7 s on 16 vCPUs (Intel Xeon).", "r²SCAN+rVV10 single point with band energies, 2 runs (9 atoms, 3×3×3 k-mesh): 6 s (bands at 3 k-points) and 15 s (bands at 42 k-points) on 4 vCPUs (Intel Xeon).", "r²SCAN+rVV10+SOC single point with band energies, 2 runs (9 atoms, 3×3×3 k-mesh): 7 s (bands at 8 k-points) and 10 s (with a search for the band edges over many further k-points) on 16 vCPUs (Intel Xeon).", "Together these used 11 vCPU-minutes."]}}